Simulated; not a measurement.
{"formula": "YInSe3", "space_group": "P3m1", "property": "phonon spectrum", "method": {"name": "harmonic phonons by finite displacements in r²SCAN+rVV10", "program": "The DFT code for the forces and phonopy 4.13 for the dynamical matrices, with our own scripts for the force constants, their interpolation and the sums", "known_error": "In our tests of r²SCAN on insulators without moments, the highest optical frequency at Γ, without any longitudinal shift, was typically 1.3% from the measured one (91 crystals) and the entropy at 298 K 1.2% (62), with nine in ten within about 6 and 4%, but one soft polar mode was 30% too low. Those tests had phonopy's usual interpolation, and not this one, which hasn't been tested against measurement. It's least sure for the softest sound waves, which it can make too stiff or too soft, and so for the displacements, above all in layers, chains or molecules."}, "notes": ["The force constants are from frozen waves at 4 distinct wavevectors, on a superlattice that is at least 8 Å across.", "The LO–TO splitting is from Born charges and ε∞ found by perturbation theory with r²SCAN.", "The optical frequencies at Γ are without the shift of the longitudinal modes.", "The sums over the modes are given whether or not the crystal survives to each temperature, and leave out anharmonicity and thermal expansion.", "An instability between the calculated wavevectors could be missed, as could a weak one to a uniform strain.", "The Debye temperature is that of a Debye spectrum with the same mean frequency, and can lie far from the usual one, which rests on the sound waves."], "caution": "Some of these results are doubtful; see the notes after them.", "values": {"has_imaginary_modes": false, "highest_frequency_cm-1": 266, "optical_frequencies_at_gamma_cm-1": [29, 29, 106, 113, 113, 168, 176, 176, 183, 183, 215, 249], "highest_longitudinal_frequency_at_gamma_cm-1": 266, "frequencies_at_zone_boundary_cm-1": {"A": [21, 21, 24, 24, 38, 96, 112, 112, 174, 176, 176, 183, 183, 221, 266], "M": [56, 56, 65, 74, 89, 120, 120, 144, 175, 181, 184, 185, 191, 217, 233], "L": [56, 60, 65, 73, 90, 115, 119, 143, 175, 182, 184, 185, 191, 221, 234]}, "dispersion_cm-1": {"(ζ, 0, 0)": {"ζ = 0": [0, 0, 0, 29, 30, 106, 113, 115, 168, 176, 182, 183, 215, 232, 249], "ζ = 1/8*": [19, 27, 41, 45, 55, 104, 112, 121, 167, 176, 183, 187, 207, 230, 246], "ζ = 1/4*": [37, 44, 58, 73, 82, 110, 112, 129, 169, 176, 184, 191, 196, 226, 239], "ζ = 3/8*": [51, 53, 64, 75, 90, 117, 122, 138, 175, 175, 183, 184, 196, 220, 235], "ζ = 1/2": [56, 56, 65, 74, 89, 120, 120, 144, 175, 181, 184, 185, 191, 217, 233]}, "(ζ, ζ, 0)": {"ζ = 0": [0, 0, 0, 29, 30, 106, 113, 115, 168, 176, 182, 183, 215, 232, 249], "ζ = 1/6*": [41, 57, 72, 74, 83, 107, 115, 131, 168, 179, 186, 191, 195, 221, 237], "ζ = 1/4*": [54, 64, 76, 91, 92, 115, 117, 138, 172, 181, 186, 190, 192, 209, 233], "ζ = 1/3*": [56, 67, 70, 95, 101, 122, 127, 131, 176, 179, 181, 193, 195, 200, 232], "ζ = 1/2": [56, 56, 65, 74, 89, 120, 120, 144, 175, 181, 184, 185, 191, 217, 233]}, "(0, 0, ζ)": {"ζ = 0": [0, 0, 0, 29, 29, 108, 113, 113, 170, 176, 176, 183, 183, 221, 266], "ζ = 1/8*": [7, 7, 13, 29, 29, 106, 113, 113, 171, 176, 176, 183, 183, 221, 266], "ζ = 1/4*": [13, 13, 25, 28, 28, 102, 113, 113, 172, 176, 176, 183, 183, 221, 266], "ζ = 3/8*": [18, 18, 26, 26, 34, 98, 112, 112, 173, 176, 176, 183, 183, 221, 266], "ζ = 1/2": [21, 21, 24, 24, 38, 96, 112, 112, 174, 176, 176, 183, 183, 221, 266]}}, "density_of_states": {"bin_width_cm-1": 20, "percent_of_modes": [0, 3, 10, 13, 7, 11, 7, 1, 11, 21, 7, 6, 2, 0]}, "mean_frequency_cm-1": 137, "mean_frequency_by_element_cm-1": {"Y": 146, "In": 123, "Se": 139}, "debye_temperature_of_the_mean_frequency_K": 263, "widest_gap_cm-1": 23, "branch_groups": [{"branches": 8, "range_cm-1": [0, 144], "kinetic_energy_percent": {"Se": 62, "In": 22, "Y": 16}}, {"branches": 7, "range_cm-1": [167, 266], "kinetic_energy_percent": {"Se": 57, "Y": 24, "In": 18}}], "zero_point_energy_meV_per_atom": 25.5, "vibrational_free_energy_meV_per_atom": {"50 K": 25, "100 K": 19, "200 K": -5, "298 K": -40, "600 K": -192, "1000 K": -452}, "vibrational_entropy_J_per_K_mol_atoms": {"50 K": 5.8, "100 K": 15.3, "200 K": 29.7, "298 K": 39.0, "600 K": 56.0, "1000 K": 68.7}, "isochoric_heat_capacity_J_per_K_mol_atoms": {"50 K": 9.6, "100 K": 17.9, "200 K": 22.7, "298 K": 23.9, "600 K": 24.7, "1000 K": 24.8}, "isochoric_specific_heat_at_298_K_J_per_g_K": 0.271, "mean_on_site_force_constant_N_per_m": {"Y": 131, "In": 136, "Se": 105}, "rms_displacement_along_one_axis_at_298_K_Å": {"Y": 0.105, "In": 0.115, "Se": 0.109}, "rms_displacement_along_one_axis_at_0_K_Å": {"Y": 0.042, "In": 0.042, "Se": 0.045}, "rms_displacement_by_axis_at_298_K_Å": {"Y": {"c": 0.126, "perpendicular to c": 0.093}, "In": {"c": 0.118, "perpendicular to c": 0.114}, "Se": {"c": 0.113, "perpendicular to c": 0.107}}}, "structure": {"cell": {"a": 4.145, "c": 9.659}, "sites": [["Y", "1a", 0, 0, 0], ["In", "1b", "1/3", "2/3", 0.4369], ["Se", "1a", 0, 0, 0.5527], ["Se", "1b", "1/3", "2/3", 0.1744], ["Se", "1c", "2/3", "1/3", 0.8544]], "relaxed_in": "r²SCAN+rVV10", "starting_structure": "a calculated one from the Alexandria database"}, "ground_state": {"method": "r²SCAN+rVV10", "program": "dft", "energy_above_hull_meV_per_atom": 29, "magnetic_order": "none"}, "notes_on_the_results": {"notes": ["For the interpolation, each force constant, apart from the dipoles' part, which is summed by Ewald's method, is shared among its pair's periodic images, with weights that fall as the seventh power of their distance, and the shares are then adjusted to meet Born and Huang's conditions of rotational invariance and zero stress. That leaves the modes at the superlattice's own wavevectors as they were calculated.", "The zone's boundary is listed only where a wave doubles the cell. The softest mode there has 50% of its kinetic energy on Se, 33% on In and 18% on Y, and moves the atoms mostly perpendicular to c.", "The displacements are rough, since they rest on long waves that slide layers, chains or molecules past one another.", "The dispersion's lines are in the reciprocal axes of the conventional cell, and run from Γ up to the wave that doubles the primitive cell. A point with * is interpolated, which is least sure for the lowest branches, and can make a real mode imaginary, or an imaginary one real. At ζ = 0 the longitudinal modes have their shift for that direction. On a superlattice under 10 Å across, a low mode with * can be off by half or more, as one was in our test of HfVGe.", "The remaining notes are on the crystal's structure and ground state.", "At its size, the gap in r²SCAN+rVV10 is typically 20 to 40% too narrow, by our tests, and can be under half the real one."]}, "run_times": {"this_property": ["r²SCAN+rVV10 single point, 11 runs (5 atoms, 256 k-points): 40 to 84 s each on 4 vCPUs (Intel Xeon), summing to 14 min.", "r²SCAN+rVV10 single point, 25 runs (10 atoms, 128 k-points): 9 to 31 s each on 16 vCPUs, summing to 8.2 min.", "r²SCAN DFPT permittivity and Born charges with their ground state (5 atoms, 243 k-points, 576-point k-mesh for the density and further k-points of its own for the field's response): 42 s on 16 vCPUs (AMD EPYC).", "phonopy, phonon spectrum and thermal properties from given force constants (5 atoms): 2 s on 4 vCPUs (AMD EPYC).", "phonopy, phonon spectrum and thermal properties from given force constants (5 atoms): 4 s on 1 vCPU (Intel Xeon).", "phonopy, phonon density of states from given force constants (5 atoms): 2 s on 1 vCPU (Intel Xeon).", "phonopy, phonon dispersion from given force constants (5 atoms): 1 s on 1 vCPU (Intel Xeon).", "Together these used 3.3 vCPU-hours."]}}